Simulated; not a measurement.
{"formula": "RbPbBiBr6", "space_group": "P-31c", "property": "spin–orbit splittings at the band edges", "method": {"name": "r²SCAN with spin–orbit coupling", "program": "dft", "known_error": "In our tests on 11 semiconductors with no atom heavier than tellurium, r²SCAN's split-off energies were typically 5% under the measured ones (in Carrier and Wei, arXiv:cond-mat/0403409), while its gaps are usually too narrow, and its spin splittings have had only one test against measurement (Sakano et al., arXiv:1205.3005)."}, "notes": ["The bands, and so the gap, were made self-consistent with spin–orbit coupling, with no atom moved.", "The crystal has an inversion, which with time reversal keeps every level twofold, so no band's spins are split.", "Coordinates of k are in the reciprocal axes of the conventional cell.", "The remaining notes are on the crystal's structure and ground state.", "Without spin–orbit coupling, the gap in r²SCAN+rVV10 of a compound of Pb, Bi or Po can be far wider than the real one, as it is in PbTe and Bi₂Te₃.", "With spin–orbit coupling a gap in r²SCAN+rVV10 is usually too narrow, so it needn't be nearer the real one than the gap without."], "values": {"r²SCAN_gap_without_the_coupling_eV": 3.42, "r²SCAN_gap_with_the_coupling_eV": 2.52, "valence_top_at": "near k = (0.21, 0.17, 0.17)", "conduction_bottom_at": "Γ", "valence_spin_splitting_meV": 0, "valence_spin_splitting_coefficient_α_eV_Å": 0, "conduction_spin_splitting_meV": 0, "conduction_spin_splitting_coefficient_α_eV_Å": 0}, "structure": {"cell": {"a": 7.629, "c": 14.049}, "sites": [["Rb", "2b", 0, 0, 0], ["Pb", "2c", "1/3", "2/3", 0.25], ["Bi", "2d", "2/3", "1/3", 0.25], ["Br", "12i", 0.0155, 0.3816, 0.6285]], "relaxed_in": "r²SCAN+rVV10", "starting_structure": "a calculated one from the Alexandria database"}, "ground_state": {"method": "r²SCAN+rVV10", "program": "dft", "energy_above_hull_meV_per_atom": 37, "magnetic_order": "none"}, "notes_on_the_results": {"notes": ["Without the coupling, neither edge is a threefold level that lies clear of the other bands, so no split-off energy is given."]}, "run_times": {"this_property": ["r²SCAN single point, 2 runs (18 atoms): 16 s (18 k-points) and 26 s (75 k-points) on 4 vCPUs (Intel Xeon).", "r²SCAN single point with band energies, 2 runs (18 atoms, 18 k-points): 5 s (bands at 15 k-points) and 6 s (bands at 30 k-points) on 16 vCPUs (AMD EPYC).", "r²SCAN+SOC single point with band energies (18 atoms, 18 k-points, with a search for the band edges over many further k-points): 48 s on 16 vCPUs (Intel Xeon).", "Together these used 19 vCPU-minutes."]}}